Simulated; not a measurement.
{"formula": "BaIr", "space_group": "P6_3/mmc", "property": "optical response and colour of a metal", "method": {"name": "r²SCAN", "program": "dft", "known_error": "In our tests on 21 metals, its reflectance near 633 nm missed the measured one by 4 percentage points in the median, but by 19 to 28 in copper, TiN and AuAl₂, and in an earlier test by 38 in VN."}, "notes": ["The spectrum is that of independent particles, without local fields or spin–orbit coupling. The free electrons' damping isn't calculated, but taken as 0.1 eV. The transitions between bands are smeared by 0.1 eV, and their lifetimes, which would smooth peaks and dips, are left out.", "The lowest plasmon is taken as the first energy at which ε₁ rises through zero with an ε₂ under 2, or under 5 if that zero is sharp. The strongest peak of energy loss can lie far higher. Over 8 eV ε₁ often grazes zero, so the plasmon can be many eV wide, and another zero could have counted. Its energy hasn't been tested against measurement."], "caution": "Some of these results are doubtful; see the notes after them.", "structure": {"cell": {"a": 5.371, "c": 4.854}, "sites": [["Ba", "2c", "1/3", "2/3", 0.25], ["Ir", "2a", 0, 0, 0]], "relaxed_in": "r²SCAN", "starting_structure": "a calculated one from the Alexandria database"}, "values": {"unscreened_plasma_energy_of_free_electrons_eV": 5.04, "least_unscreened_plasma_energy_over_polarisations_eV": 1.95, "polarisation_of_plasmon_and_onset": "along c", "lowest_plasmon_eV": 8.81, "interband_onset_eV": null, "reflectance_percent": {"450 nm": 48, "550 nm": 43, "633 nm": 48, "650 nm": 48}, "permittivity_at_633_nm": {"ε1": -2.7, "ε2": 9.0}, "dip_in_reflectance": {"wavelength_nm": 530, "reflectance_percent": 43}, "interband_ε2": {"0.5 eV": 7.2, "0.75 eV": 5.6, "1 eV": 4.4, "1.25 eV": 6.6, "1.5 eV": 19, "2 eV": 8.4, "3 eV": 6.7, "5 eV": 8.0}, "plasmonic_quality_−ε1/ε2_at_633_nm": 0.3, "colour_CIELAB": {"L*": 73, "a*": 5, "b*": -3, "C*": 6}, "sunlight_absorbed_by_an_opaque_piece_percent": 53, "daylight_through_a_10_nm_film_percent": 40, "width_of_hyperbolic_range_eV": 1.49, "absorption_of_a_small_sphere_in_water_um2_per_um3": {"400 to 700 nm": 8.9, "700 to 1350 nm": 4.8}, "mean_interband_ε2_from_800_to_2500_nm": 7.7}, "ground_state": {"method": "r²SCAN", "program": "dft", "energy_above_hull_meV_per_atom": 7, "magnetic_order": "none"}, "notes_on_the_results": {"notes": ["A reflectance is a flat surface's at normal incidence, and the colour is that of its mirror reflection in daylight. They and ε are means over polarisations. The film is free-standing, and the sunlight is AM1.5G. The sphere is far smaller than the wavelength, and a value for a range is a mean over photon energy. The dip is the lowest clear local minimum from 390 to 750 nm, and its place is only rough.", "The crystal is so anisotropic that the film is calculated from the whole tensor of ε, and not from its mean. The film's value is the daylight that passes through flat grains which are much wider than the wavelength, averaged over all their orientations, for unpolarised light that falls face on. A single crystal 10 nm thick would pass 35 to 56%, depending on its orientation. A film whose grains are far smaller than its thickness would pass 38%, by Bruggeman's effective medium. We haven't tested either model of the grains against a measured film, and grains of a size between them can give a value outside both.", "The free electrons' plasma energy is 5.04 eV (1.9 across c and 8.3 along c). The plasmon is given for light polarised along c, where the crystal conducts best. That polarisation's ε₁ first rises through zero at 1.31 eV, but with an ε₂ of 17 that is too damped to count as a plasmon. The lowest zero that is sharp, or has little loss, is the plasmon at 8.81 eV.", "Up to 8 eV, the mean ε₂ of the transitions between bands has local peaks of 22 at 1.6 eV and 14 at 3.8 eV. For light polarised along c, the ε₂ of the transitions between bands is already over 1 at 0.3 eV, the lowest energy that is looked at, so no onset is given. But it falls under 1 higher up. Counting only energies below 5 eV, it stays there longest from 0.35 eV, and that stretch ends at 0.91 eV. A clear window, in which it stays under 1 just above the plasmon, is looked for only where the plasmon lies under 5 eV.", "At 633 nm, by axis, ε is 9.3 + 5.7i across c and −27 + 16i along c. Depending on the polarisation, it reflects 30% across c and 83% along c, a contrast of 53 points.", "Between 0.5 and 5 eV, a small sphere of it in water absorbs with its most prominent peak at 3.25 eV, where its cross-section for each volume is 32 μm² per μm³ and ε is −4.2 + 4.3i for the polarisation that absorbs most. By 5 eV that cross-section has risen further, to 71. The sphere's plasmon needs ε₁ near −3.5 and a small ε₂.", "From 1.75 eV to 3.24 eV the crystal is hyperbolic: ε₁ is negative for one polarisation and positive for another, and in both larger in size than ε₂. The loss matters least at 2.87 eV, where ε is 13 + 6.7i across c and −11 + 5.6i along c. Its lower end is set by the negative ε₁, and just beyond it ε is −38 + 38i along c. Its upper end is set by the negative ε₁, and just beyond it ε is −4.2 + 4.3i along c.", "Its free electrons move almost only along one direction. Such a metal often opens a gap by a Peierls distortion, which needs a larger cell or less symmetry than the relaxation allows."]}, "run_times": {"this_property": ["r²SCAN single point with independent-particle optics (4 atoms, 576 k-points, 82 bands, k·p interpolation between the k-points): 46 s on 4 vCPUs (AMD EPYC)."]}}